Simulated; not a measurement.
{"formula": "TlCrSnCl6", "space_group": "P312", "property": "magnetocrystalline anisotropy and orbital moments", "method": {"name": "r²SCAN with spin–orbit coupling, in the projected form, by second variation", "program": "dft", "known_error": "On insulators with first-row d³ or high-spin d⁵ ions in our tests, it missed the measured anisotropy by up to 0.35 meV per magnetic atom. On eight of those in the DFT code, second variation missed by up to 0.13 meV, which was half of that crystal's measured value, and gave the wrong sign for one with a tiny anisotropy. r²SCAN has no unique form for spins that can tilt. On 60 random magnets with small cells, in the DFT code but with older PAW data and coarser k-meshes, the spin–orbit part in its multicollinear form, which we trust less, differed from the projected form's by a median of 21%, and had the other sign for 6. In the projected form, second variation came within 10% of self-consistent runs for 56 of the 58 of those that had both."}, "notes": ["These values belong to the calculated collinear order, which may well not be the real one, and another order would have others.", "Spin–orbit coupling is added to the collinear state by second variation. In r²SCAN the spin moments within atomic spheres are Cr ±2.68 μB. This calculation leaves out the U, so its moments and gap differ from the ground state's. Without spin–orbit coupling, and on a rough k-mesh, the gap is about 1.8 eV.", "The anisotropy is for 0 K, and includes the dipolar energy. We haven't tested the orbital moments against measurements.", "The remaining notes are on the crystal's structure and ground state.", "In our tests on five chlorides and bromides, the gap in r²SCAN with a U was up to 1.5 eV too narrow.", "r²SCAN+U+rVV10 can choose the wrong magnetic order, or give one to a crystal that really has none."], "caution": "Some of these results are doubtful; see the notes after them.", "values": {"anisotropy_constant_MJ_per_m3": 0.0029, "anisotropy_energy_meV_per_magnetic_atom": 0.0047, "easy_axis": "[0 1 −0.03]", "hard_axis": "[0 0.03 1]", "direction_is_clear_of_the_known_error": false, "orbital_moments_μB": {"spins along [0 1 −0.03]": {"Cr": -0.019}, "spins along [210]": {"Cr": -0.019}}}, "structure": {"cell": {"a": 6.877, "c": 6.434}, "sites": [["Tl", "1a", 0, 0, 0], ["Cr", "1d", "1/3", "2/3", 0.5], ["Sn", "1f", "2/3", "1/3", 0.5], ["Cl", "6l", 0.0504, 0.3929, 0.2838]], "relaxed_in": "r²SCAN+U+rVV10 (U = 1 eV on Cr)", "starting_structure": "a calculated one from the Alexandria database"}, "ground_state": {"method": "r²SCAN+U+rVV10", "program": "dft", "energy_above_hull_meV_per_atom": 74, "magnetic_order": "antiferromagnetic"}, "notes_on_the_results": {"notes": ["In the calculated order, spins are opposed in all of the Cr–Cr pairs at 6.43 Å and in 2/3 at 6.88 Å. The real crystal's pattern can be another.", "The easiest direction comes out as [0 1 −0.03]. Spins along [210] cost 0.0047 meV per magnetic atom more, and along [0 0.03 1], the hardest, 0.0186. The barrier between the first two is K = 0.0029 MJ/m³. K is less than semilocal functionals usually miss by in an insulator, so which direction is easier isn't settled. The order has less symmetry than the crystal, and this is for the domain whose spins are reversed by the shortest step along [110] and kept by that along b.", "In meV per magnetic atom, the energy along [210] less that along [0 1 −0.03] is made of −0.0004 from spin–orbit coupling in second variation and +0.0051 from the dipolar fields between the atoms (without a sample's shape). Half the change in each element's spin–orbit energy is Tl +0.0020, Cr +0.0004, Sn −0.0008, Cl −0.0018. That splits what two elements cause together equally between them, and would add up to the first part if second order were exact.", "Orbital moments are means over a site's atoms, projected on orthogonalised (Löwdin) atomic orbitals, in second variation, and positive where parallel to the atom's spin.", "The elements' parts nearly cancel, so second variation may be far off a self-consistent result.", "The dipolar part is summed over the spin density of the run without spin–orbit coupling. It leaves out each atom's field on itself, taking an atom to be all the points that lie nearest to it.", "In its projected form, r²SCAN sees the spin density only along the direction that is being tested, so a tilt of the spins away from that direction has no exchange field.", "The finest k-mesh has 192 points, with a smearing of 0.05 eV. The directions are compared by their free energies at that smearing. The PAW data and the cutoff, of 528 eV, are the defaults of the DFT code."]}, "run_times": {"this_property": ["r²SCAN single point (18 atoms, 24 k-points, spin-polarised): 30 s on 4 vCPUs (Intel Xeon).", "NumPy and SciPy, dipolar sum over the spin density: 18 s on 4 vCPUs (Intel Xeon).", "r²SCAN single point with force-theorem magnetic anisotropy, continued from the converged state, 2 runs (18 atoms, 24 k-points, spin-polarised): 69 s and 5.0 min (192-point k-mesh for the non-self-consistent bands) on 4 vCPUs (Intel Xeon).", "Together these used 28 vCPU-minutes."]}}